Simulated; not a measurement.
{"formula": "HfTiMnRu", "space_group": "F-43m", "property": "relaxed structure and formation energy", "method": {"name": "r²SCAN", "program": "dft", "known_error": "On magnetic metals in our tests, it missed measured formation enthalpies by 0.08 eV per atom and volumes by 2% on average. Its competing phases and elements may have used any of our builds. Put on one zero, their energies agreed within 0.13 meV per atom in nine of ten, but about one magnetic run in fifty ended in another state."}, "notes": ["A learned potential took the relaxation's first steps, and DFT finished it. No distortion of lower symmetry was looked for, except any that an order of spins or orbitals brings, so the crystal may be unstable against one.", "The values with spin–orbit coupling rest on a further run, with no atom moved and the spins started along c. All the others leave it out.", "The hull is built from a list of measured and predicted phases of these elements, in the same method. Most of those were relaxed by a learned potential and then loosely by DFT, which in a few left the potential's cell as it was.", "In our tests the cohesive energies of 22 transition metals missed by 0.4 eV per atom on average, and a compound carries its elements' errors in proportion.", "The states at the Fermi level are averaged over about 0.1 eV.", "Our list of phases has no other structure of this formula, so none was compared.", "r²SCAN can give a metal moments that are too large, or that the real one lacks, and can choose the wrong order."], "structure": {"cell": {"a": 6.25}, "sites": [["Hf", "4a", 0, 0, 0], ["Ti", "4b", 0.5, 0.5, 0.5], ["Mn", "4c", 0.25, 0.25, 0.25], ["Ru", "4d", 0.75, 0.75, 0.75]], "relaxed_in": "r²SCAN", "before_relaxation": {"source": "a calculated one from the Alexandria database", "space_group": "F-43m", "cell": {"a": 6.246}, "sites": [["Hf", "4a", 0, 0, 0], ["Ti", "4b", 0.5, 0.5, 0.5], ["Mn", "4c", 0.25, 0.25, 0.25], ["Ru", "4d", 0.75, 0.75, 0.75]]}}, "values": {"formation_energy_eV_per_atom": -0.393, "energy_above_hull_meV_per_atom": 110, "cohesive_energy_eV_per_atom": 5.54, "band_gap_eV": 0.0, "states_at_fermi_level_per_eV_per_atom": 0.69, "unenhanced_sommerfeld_coefficient_mJ_per_K2_per_mol_of_atoms": 1.64, "density_g_per_cm3": 10.41, "volume_Å3_per_atom": 15.26, "magnetic_order": "ferrimagnetic", "kind_of_order_is_decided_in_this_method": true, "net_moment_μB_per_formula_unit": 0.7, "formation_energy_with_spin_orbit_eV_per_atom": -0.399, "band_gap_with_spin_orbit_eV": 0.0, "states_at_fermi_level_with_spin_orbit_per_eV_per_atom": 0.69, "dimensions_of_bonding": 3, "is_polar": false, "nearest_neighbours_Å": {"Hf–Mn": 2.71, "Hf–Ru": 2.71, "Ti–Mn": 2.71}, "neighbours": {"Hf": "4 Mn at 2.71 Å, 4 Ru at 2.71 Å and 6 Ti at 3.12 Å", "Ti": "4 Mn at 2.71 Å, 4 Ru at 2.71 Å and 6 Hf at 3.12 Å", "Mn": "4 Hf at 2.71 Å, 4 Ti at 2.71 Å and 6 Ru at 3.12 Å", "Ru": "4 Hf at 2.71 Å, 4 Ti at 2.71 Å and 6 Mn at 3.12 Å"}, "lowest_mixture_of_other_formulas": [{"formula": "HfMn2", "space_group": "P6_3/mmc", "share_of_atoms": 0.375, "formation_energy_eV_per_atom": -0.192, "structure_is_from": "the Materials Project"}, {"formula": "Ti3Ru2", "space_group": "I4/mmm", "share_of_atoms": 0.312, "formation_energy_eV_per_atom": -0.688, "structure_is_from": "our own calculations"}, {"formula": "HfRu", "space_group": "Pm-3m", "share_of_atoms": 0.188, "formation_energy_eV_per_atom": -0.864, "structure_is_from": "the Materials Project"}, {"formula": "HfTi2Ru", "space_group": "Immm", "share_of_atoms": 0.125, "formation_energy_eV_per_atom": -0.432, "structure_is_from": "Alexandria"}], "energy_above_that_mixture_meV_per_atom": 110}, "notes_on_the_results": {"notes": ["The formation energy is relative to hcp Hf, ω-Ti (lower in r²SCAN than its usual form), antiferromagnetic δ-Mn (lower in r²SCAN than its usual form) and hcp Ru."]}, "run_times": {"relaxation_and_ground_state": ["The learned potential PET-OMat, first guess at the structure, which DFT may not use (4 atoms): 10 s on 4 vCPUs (AMD EPYC).", "r²SCAN single point, 3 runs (4 atoms, spin-polarised): from 29 s (6×6×6 k-mesh) to 38 s (864 k-points, light settings) on 4 vCPUs (Intel Xeon), summing to 1.7 min.", "r²SCAN relaxation, 2 runs (4 atoms, spin-polarised): 32 s (9×9×9 k-mesh, 5 steps) and 44 s (8×8×8 k-mesh, 10 steps) on 4 vCPUs (Intel Xeon).", "r²SCAN relaxation, 2 runs (4 atoms, 15×15×15 k-mesh, spin-polarised): 15 s (4 steps) and 16 s (5 steps) on 16 vCPUs (AMD EPYC).", "r²SCAN single point, 11 runs (light settings): from 9 s (4 atoms, 9×9×9 k-mesh) to 85 s (8 atoms, 432 k-points, spin-polarised) on 4 vCPUs (Intel Xeon), summing to 7.5 min.", "r²SCAN single point, 2 runs (16 atoms, 256 k-points, spin-polarised, light settings): 42 to 48 s each on 16 vCPUs (Intel Xeon).", "r²SCAN single point with band energies (4 atoms, 15×15×15 k-mesh, bands at 132 k-points, spin-polarised): 54 s on 4 vCPUs (Intel Xeon).", "r²SCAN single point with density of states (4 atoms, 13×13×13 k-mesh, spin-polarised): 38 s on 4 vCPUs (Intel Xeon).", "r²SCAN+SOC single point with density of states (4 atoms, 13×13×13 k-mesh): 35 s on 16 vCPUs (AMD EPYC).", "Together these used 90 vCPU-minutes."]}}